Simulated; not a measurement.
{"material": "Nb(110) on Mo₂C(101) (ζ-Fe₂N structure)", "family": "metal films on ceramics with which they would react", "design": {"metal": "Nb(110)", "substrate": "Mo2C(101)"}, "interface": "Nb(110) on Mo₂C(101) (ζ-Fe₂N structure)", "metal_structure": "bcc", "model": "A clean film on a clean face, at 0 K. It is strained to a common cell with at least six of its atoms to a layer, and never to a smaller one or a multiple of that, even where the two lattices match, so it usually meets the face at many different sites. The work of adhesion is the work to part them, or twice the metal's surface energy if that is less. The contact angle follows from it by the Young–Dupré equation.", "method": "r²SCAN+rVV10 with PAW, in the DFT code. The learned potential PET-MAD searched for the face's reconstruction and the film's placing, and DFT relaxed the lowest that it found, with the ceramic's lower half held and the film's outer layers rigid. There is no dipole correction. The search had left different reconstructions on the slab's top and its underside, and the film was laid on each. The first is the top's, and the second is the underside's, copied to the top. The work is counted from the more stable interface, which is the first, to the lower of the two bare slabs and of the two free films. The structures, the distances and the work before the sides relax are that interface's. The ceramic's surface energy is that of a slab with the lower of those two reconstructions on both sides, by r²SCAN+rVV10, with its own PAW datasets and a smooth cutoff centred on 450 eV. Each material's crystal, the ceramic's surface energy and the metal's were calculated once beforehand, and aren't among this design's timed runs. The crystals are from the DFT code, and a surface energy whose method isn't given above is from the DFT code.", "check_against_measurements": {"summary": "This method failed its check. On 45 pairs that would react, changes in the work of adhesion were 1.3 J/m² from those of liquid drops, mostly read at second hand, where 0.45 was allowed and predicting none gives 0.94. Under half of the large changes had the right sign. The drops' works were divided by 0.78, for temperature. A real drop lies on the products of its reaction, while this film lies on the unreacted crystal. The angle was not scored, and the height and any barrier are unchecked.", "properties": {}}, "caution": "Some of these results are doubtful; see the notes after them.", "work_of_adhesion_J_per_m2": 4.42, "work_to_part_J_per_m2": 4.42, "work_to_part_before_sides_relax_J_per_m2": 5.69, "work_to_part_by_PET_MAD_J_per_m2": null, "given_back_as_sides_relax_J_per_m2": null, "contact_angle_degrees": 38, "metal_surface_energy_J_per_m2": 2.48, "ceramic_surface_energy_mean_of_both_faces_J_per_m2": 3.02, "first_layer_above_highest_ceramic_atom_angstrom": 1.25, "first_layer_to_nearest_ceramic_atom": {"Nb–Mo": {"least_angstrom": 2.54, "mean_angstrom": 2.71, "film_atoms": 11, "film_atoms_near_the_least": 10, "near_means_within_angstrom": 0.35}, "Nb–C": {"least_angstrom": 2.17, "mean_angstrom": 2.39, "film_atoms": 11, "film_atoms_near_the_least": 8, "near_means_within_angstrom": 0.35}}, "in_the_top_angstrom_of_a_cell_of_the_bare_face": "2 C and 4 Mo, for the reconstruction under the film", "area_angstrom2": 84.8, "film_principal_strains": [0.0318, -0.0271], "angle_as_laid_between_film_shortest_in_plane_bond_and_face_shortest_repeat_degrees": 41.1, "k_mesh": [4, 2, 1], "crystals": ["Mo₂C is indexed in Pbcn, with a = 4.718 Å, b = 6.040 Å, c = 5.197 Å, as DFT relaxed it. It started from the Materials Project's entry mp-1552, which PET-MAD relaxed first."], "structure_relaxed_by_PET_MAD": {"cell_angstrom": [[-7.02, 0.0, 0.0], [0.0, -12.08, 0.0], [0.0, 0.0, 29.167]], "elements": ["Mo", "Mo", "Mo", "Mo", "C", "C", "C", "C", "Mo", "Mo", "Mo", "Mo", "Mo", "Mo", "Mo", "Mo", "C", "C", "C", "C", "Mo", "Mo", "Mo", "Mo", "Mo", "Mo", "Mo", "Mo", "C", "C", "C", "C", "Mo", "Mo", "Mo", "Mo", "Mo", "Mo", "Mo", "Mo", "C", "C", "C", "C", "Mo", "Mo", "Mo", "Mo", "Mo", "Mo", "Mo", "Mo", "C", "C", "C", "C", "Mo", "Mo", "Mo", "Mo", "Mo", "Mo", "Mo", "Mo", "C", "C", "C", "C", "Mo", "Mo", "Mo", "Mo", "Nb", "Nb", "Nb", "Nb", "Nb", "Nb", "Nb", "Nb", "Nb", "Nb", "Nb", "Nb", "Nb", "Nb", "Nb", "Nb", "Nb", "Nb", "Nb", "Nb", "Nb", "Nb", "Nb", "Nb", "Nb", "Nb", "Nb", "Nb", "Nb", "Nb", "Nb", "Nb", "Nb", "Nb", "Nb", "Nb", "Nb", "Nb", "Nb", "Nb", "Nb", "Nb", "Nb", "Nb"], "positions_angstrom": [[-6.094, -2.262, 5.5], [-6.094, -8.302, 5.5], [-6.236, -5.281, 5.655], [-6.236, -11.321, 5.655], [-1.283, -5.338, 5.688], [-1.283, -11.378, 5.688], [-4.729, -3.767, 5.515], [-4.729, -9.807, 5.515], [-3.352, -5.283, 6.053], [-3.352, -11.323, 6.053], [-3.399, -2.264, 6.266], [-3.399, -8.304, 6.266], [-1.224, -3.729, 7.119], [-1.224, -9.769, 7.119], [-1.192, -0.7, 7.238], [-1.192, -6.74, 7.238], [-4.725, -0.741, 5.513], [-4.725, -6.781, 5.513], [-6.771, -2.256, 7.381], [-6.771, -8.296, 7.381], [-5.303, -0.73, 7.677], [-5.303, -6.77, 7.677], [-5.309, -3.798, 7.677], [-5.309, -9.838, 7.677], [-3.107, -2.226, 8.815], [-3.107, -8.266, 8.815], [-3.076, -5.324, 8.804], [-3.076, -11.364, 8.804], [-5.149, -5.301, 9.147], [-5.149, -11.341, 9.147], [-1.639, -3.759, 9.147], [-1.639, -9.799, 9.147], [-0.207, -5.304, 9.407], [-0.207, -11.344, 9.407], [-0.174, -2.284, 9.443], [-0.174, -8.324, 9.443], [-4.967, -3.757, 10.605], [-4.998, -9.782, 10.597], [-4.966, -0.735, 10.628], [-4.996, -6.756, 10.643], [-0.055, -0.765, 10.849], [-0.074, -6.787, 10.884], [-3.555, -2.264, 10.966], [-3.583, -8.272, 10.938], [-2.129, -0.751, 11.162], [-2.139, -6.766, 11.203], [-2.111, -3.775, 11.186], [-2.143, -9.784, 11.15], [-6.926, -2.328, 12.26], [-6.956, -8.325, 12.343], [-6.908, -5.329, 12.407], [-6.926, -11.345, 12.283], [-1.944, -5.234, 12.728], [-1.994, -11.307, 12.581], [-5.422, -3.779, 12.623], [-5.466, -9.822, 12.629], [-3.998, -5.285, 13.031], [-4.04, -11.346, 12.959], [-3.906, -2.293, 13.087], [-4.048, -8.314, 13.012], [-1.645, -3.528, 14.059], [-1.879, -9.668, 13.914], [-1.686, -0.642, 14.102], [-1.85, -6.878, 14.051], [-3.759, -0.767, 14.62], [-3.903, -6.626, 14.623], [-0.361, -2.029, 15.323], [-0.587, -8.388, 15.13], [-5.851, -0.877, 14.3], [-6.002, -6.991, 14.494], [-6.072, -3.8, 14.58], [-6.244, -10.067, 14.564], [-5.599, -5.621, 16.723], [-8.08, -6.763, 16.65], [-6.108, -8.843, 16.809], [-10.62, -7.912, 16.316], [-8.611, -9.978, 16.534], [-6.946, -12.216, 16.653], [-11.155, -11.274, 16.065], [-9.431, -13.568, 16.512], [-7.676, -15.636, 16.871], [-12.121, -14.414, 16.571], [-10.229, -4.671, 16.083], [-5.278, -4.012, 18.971], [-7.833, -5.17, 19.079], [-5.839, -7.328, 19.027], [-10.342, -6.227, 18.87], [-8.477, -8.426, 19.0], [-6.524, -10.617, 19.02], [-10.95, -9.573, 18.889], [-9.104, -11.734, 18.914], [-7.215, -13.89, 19.046], [-11.643, -12.788, 18.848], [-9.789, -15.026, 18.926], [-5.583, -5.676, 21.336], [-8.136, -6.775, 21.336], [-6.221, -8.971, 21.336], [-10.688, -7.873, 21.336], [-8.774, -10.069, 21.336], [-6.86, -12.266, 21.336], [-11.327, -11.167, 21.336], [-9.412, -13.364, 21.336], [-7.498, -15.56, 21.336], [-11.965, -14.462, 21.336], [-10.05, -4.578, 21.336], [-5.264, -4.029, 23.667], [-7.817, -5.127, 23.667], [-5.902, -7.324, 23.667], [-10.37, -6.226, 23.667], [-8.455, -8.422, 23.667], [-6.541, -10.618, 23.667], [-11.008, -9.52, 23.667], [-9.093, -11.716, 23.667], [-7.179, -13.913, 23.667], [-11.646, -12.814, 23.667], [-9.731, -15.011, 23.667]]}, "structure_relaxed_by_DFT": {"cell_angstrom": [[-7.02, 0.0, 0.0], [0.0, -12.08, 0.0], [0.0, 0.0, 29.167]], "elements": ["Mo", "Mo", "Mo", "Mo", "C", "C", "C", "C", "Mo", "Mo", "Mo", "Mo", "Mo", "Mo", "Mo", "Mo", "C", "C", "C", "C", "Mo", "Mo", "Mo", "Mo", "Mo", "Mo", "Mo", "Mo", "C", "C", "C", "C", "Mo", "Mo", "Mo", "Mo", "Mo", "Mo", "Mo", "Mo", "C", "C", "C", "C", "Mo", "Mo", "Mo", "Mo", "Mo", "Mo", "Mo", "Mo", "C", "C", "C", "C", "Mo", "Mo", "Mo", "Mo", "Mo", "Mo", "Mo", "Mo", "C", "C", "C", "C", "Mo", "Mo", "Mo", "Mo", "Nb", "Nb", "Nb", "Nb", "Nb", "Nb", "Nb", "Nb", "Nb", "Nb", "Nb", "Nb", "Nb", "Nb", "Nb", "Nb", "Nb", "Nb", "Nb", "Nb", "Nb", "Nb", "Nb", "Nb", "Nb", "Nb", "Nb", "Nb", "Nb", "Nb", "Nb", "Nb", "Nb", "Nb", "Nb", "Nb", "Nb", "Nb", "Nb", "Nb", "Nb", "Nb", "Nb", "Nb"], "positions_angstrom": [[-6.094, -2.262, 5.5], [-6.094, -8.302, 5.5], [-6.236, -5.281, 5.655], [-6.236, -11.321, 5.655], [-1.283, -5.338, 5.688], [-1.283, -11.378, 5.688], [-4.729, -3.767, 5.515], [-4.729, -9.807, 5.515], [-3.352, -5.283, 6.053], [-3.352, -11.323, 6.053], [-3.399, -2.264, 6.266], [-3.399, -8.304, 6.266], [-1.224, -3.729, 7.119], [-1.224, -9.769, 7.119], [-1.192, -0.7, 7.238], [-1.192, -6.74, 7.238], [-4.725, -0.741, 5.513], [-4.725, -6.781, 5.513], [-6.771, -2.256, 7.381], [-6.771, -8.296, 7.381], [-5.303, -0.73, 7.677], [-5.303, -6.77, 7.677], [-5.309, -3.798, 7.677], [-5.309, -9.838, 7.677], [-3.107, -2.226, 8.815], [-3.107, -8.266, 8.815], [-3.076, -5.324, 8.804], [-3.076, -11.364, 8.804], [-5.149, -5.301, 9.147], [-5.149, -11.341, 9.147], [-1.639, -3.759, 9.147], [-1.639, -9.799, 9.147], [-0.207, -5.304, 9.407], [-0.207, -11.344, 9.407], [-0.174, -2.284, 9.443], [-0.174, -8.324, 9.443], [-4.988, -3.731, 10.577], [-5.023, -9.761, 10.59], [-4.984, -0.706, 10.649], [-4.997, -6.753, 10.646], [-0.065, -0.769, 10.851], [-0.074, -6.806, 10.892], [-3.572, -2.248, 10.956], [-3.592, -8.268, 10.954], [-2.144, -0.743, 11.13], [-2.149, -6.763, 11.186], [-2.125, -3.768, 11.169], [-2.173, -9.791, 11.14], [-6.968, -2.334, 12.268], [-7.022, -8.338, 12.362], [-6.921, -5.317, 12.368], [-6.954, -11.331, 12.265], [-1.956, -5.23, 12.688], [-2.018, -11.306, 12.567], [-5.454, -3.753, 12.592], [-5.502, -9.8, 12.617], [-4.021, -5.295, 12.952], [-4.074, -11.36, 12.928], [-3.895, -2.334, 13.061], [-4.062, -8.302, 13.039], [-1.662, -3.534, 14.031], [-1.957, -9.652, 13.898], [-1.698, -0.589, 14.103], [-1.872, -6.828, 14.045], [-3.757, -0.836, 14.643], [-3.924, -6.544, 14.629], [-0.369, -2.017, 15.225], [-0.539, -8.395, 14.994], [-5.844, -0.866, 14.231], [-6.011, -6.961, 14.438], [-6.084, -3.822, 14.548], [-6.253, -10.136, 14.542], [-5.544, -5.619, 16.62], [-8.022, -6.766, 16.568], [-6.059, -8.854, 16.728], [-10.563, -7.902, 16.276], [-8.569, -9.994, 16.48], [-6.885, -12.221, 16.613], [-11.103, -11.25, 16.05], [-9.363, -13.54, 16.504], [-7.626, -15.635, 16.801], [-12.012, -14.374, 16.433], [-10.155, -4.66, 16.137], [-5.223, -4.008, 18.854], [-7.784, -5.166, 18.969], [-5.782, -7.308, 18.906], [-10.285, -6.237, 18.801], [-8.412, -8.424, 18.906], [-6.461, -10.607, 18.917], [-10.874, -9.572, 18.804], [-9.044, -11.724, 18.841], [-7.154, -13.888, 18.955], [-11.577, -12.777, 18.781], [-9.744, -15.015, 18.843], [-5.525, -5.676, 21.195], [-8.078, -6.775, 21.195], [-6.163, -8.971, 21.195], [-10.63, -7.873, 21.195], [-8.716, -10.069, 21.195], [-6.802, -12.266, 21.195], [-11.269, -11.167, 21.195], [-9.354, -13.364, 21.195], [-7.44, -15.56, 21.195], [-11.907, -14.462, 21.195], [-9.992, -4.578, 21.195], [-5.206, -4.029, 23.526], [-7.759, -5.127, 23.526], [-5.844, -7.324, 23.526], [-10.312, -6.226, 23.526], [-8.397, -8.422, 23.526], [-6.483, -10.618, 23.526], [-10.95, -9.52, 23.526], [-9.035, -11.716, 23.526], [-7.121, -13.913, 23.526], [-11.588, -12.815, 23.526], [-9.673, -15.011, 23.526]]}, "notes_on_the_results": {"warnings": ["The ceramic's top, from which the height is taken, is at its highest C, and 0.52 Å above the bare face's. Of the atoms in its outer 1 Å, 4 of 4 C have risen by 0.22 to 0.52 Å, 1 of 8 Mo has risen by 0.20 Å and 1 of 8 Mo has sunk by 0.16 Å. The rest have kept their heights within 0.1 Å.", "The interface on the other reconstruction lies within 0.1 J/m² of this one, which is too near to tell which would form. It has a height of 1.30 Å.", "The film lies on a reconstruction that, when bare, is 0.17 J/m² above the other. The work to part assumes that the face has time to rebuild as it's bared, and would be 4.59 J/m² if it hadn't.", "The face's reconstructions come from short searches, so the film or the bare face may prefer yet another.", "By PET-MAD's energies of known phases, these two would react, by 0.28 eV an atom. This is their contact before any new phase has grown."], "why_null": "work_to_part_by_PET_MAD_J_per_m2 and given_back_as_sides_relax_J_per_m2 weren't calculated for the slabs that give the work to part."}, "run_times": ["search of a film's placings with PET-MAD (116 atoms): 79 s on 16 vCPUs (Intel Xeon).", "r²SCAN+rVV10 relaxation of a slab, 5 runs (44 to 116 atoms): 51 to 994 s each on 16 vCPUs (AMD EPYC, Intel Xeon).", "r²SCAN+rVV10 single point of a bare slab, 2 runs (72 atoms): 42 to 94 s each on 16 vCPUs (Intel Xeon).", "r²SCAN+rVV10 single point of a bare film in the DFT code, 2 runs (44 atoms): 24 to 32 s each on 16 vCPUs (AMD EPYC, Intel Xeon).", "r²SCAN+rVV10 single point of a joined cell, 2 runs (116 atoms): 93 to 197 s each on 16 vCPUs (Intel Xeon).", "search of a film's placings with PET-MAD (116 atoms): 101 s on 16 vCPUs (AMD EPYC).", "r²SCAN+rVV10 relaxation of a joined cell (116 atoms): 644 s on 16 vCPUs (Intel Xeon).", "r²SCAN+rVV10 relaxation of a bare slab, 2 runs (72 atoms): 114 to 1,170 s each on 16 vCPUs (Intel Xeon).", "r²SCAN+rVV10 relaxation of a bare film in the DFT code, 2 runs (44 atoms): 253 to 357 s each on 16 vCPUs (Intel Xeon)."]}